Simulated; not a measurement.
{"formula": "In3GaN4", "space_group": "Cm", "property": "self-trapping of a carrier as a small polaron", "of": {"carrier": "hole"}, "method": {"name": "r²SCAN supercell at one k-point, searched from several distortions in PBEsol, with the carrier's self-interaction avoided by taking its energy from an orbital of the distorted, neutral cell and its forces from a run with a twentieth of it", "program": "VASP 6.6.1, with our DFT code for the permittivities", "known_error": "In 34 cases in oxides and halides, of which only three were free holes, it agreed with measurement on whether a carrier traps itself."}, "notes": ["Only a few of the crystal's bonds and sites were distorted, so a trap elsewhere isn't ruled out."], "caution": "The crystal's structure or ground state is in some doubt; see the notes after the results.", "values": {"trapping_energy_eV": 0.0}, "structure": {"cell": {"a": 12.681, "b": 3.449, "c": 5.992, "beta": 117.93}, "sites": [["In", "2a", 0, 0, 0], ["In", "2a", 0.2441, 0, 0.9068], ["In", "2a", 0.4888, 0, 0.4893], ["Ga", "2a", 0.7457, 0, 0.4176], ["N", "2a", 0.1947, 0, 0.2137], ["N", "2a", 0.4337, 0, 0.0975], ["N", "2a", 0.6827, 0, 0.6624], ["N", "2a", 0.9213, 0, 0.5933]], "relaxed_in": "r²SCAN", "starting_structure": "an ordered model of a disordered alloy, made by putting other elements into a structure from the Materials Project or the Crystallography Open Database and relaxing it with the learned potential PET-OMat"}, "ground_state": {"method": "r²SCAN", "program": "our DFT code", "energy_above_hull_meV_per_atom": 47, "magnetic_order": "none"}, "notes_on_the_results": {"notes": ["The supercell has 72 atoms, and its images lie 10.3 Å apart. In that cell, at one mean-value k-point, away from Γ, VASP relaxed four starting distortions with PBEsol, in which none bound the hole, and then the likeliest of them with r²SCAN. In r²SCAN, at that k-point, the undistorted cell's highest filled orbital is 78% on N and 18% on In, counting only what lies within spheres about the atoms.", "No self-trapped hole was found. From the likeliest starting structure it spread too far to count as localised in both functionals, even when the forces that it exerts on the atoms were artificially increased. So the trapping energy is given as 0. A large polaron, wider than the cell, isn't ruled out.", "A starting distortion around a single atom was calculated for N and In, and for no other element. A lower state may have been missed, since the starting structures covered two of the four sites of N and two of the three sites of In.", "The remaining notes are on the crystal's structure and ground state.", "Another structure of this formula, one from the Materials Project in space group P6_3mc, lies 26 meV per atom below the crystal.", "In r²SCAN, a gap as narrow as this crystal's is often half the real one, or less."]}, "run_times": {"this_property": ["Our DFT code, r²SCAN single point (8 atoms, 80 k-points): 6 s on 4 vCPUs (Intel Xeon 6975P-C).", "Our DFT code, r²SCAN DFPT permittivity and Born charges with their ground state (8 atoms, 80 k-points): 64 s on 16 vCPUs (AMD EPYC).", "Our DFT code, r²SCAN DFPT Γ-point phonons with their ground state (8 atoms, 80 k-points): 5.4 min on 16 vCPUs (AMD EPYC).", "pydefect, finite-size charge corrections: 2 s on 4 vCPUs (Intel Xeon)."]}}